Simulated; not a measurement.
{"formula": "MgCrRh4In2", "space_group": "P4/mmm", "property": "orbital make-up of the electronic states", "method": {"name": "r²SCAN, with Löwdin's projections of the states", "program": "our DFT code", "known_error": "In our tests on 61 crystals, our DFT code and VASP agreed within 0.05 eV on a centre and 1 point on a share nine times in ten, but another choice of orbitals often changes a share by 10 to 60% of itself, and typically moves a centre by 0.1 eV, or by 0.3 for an early metal's d and 0.7 for a metal's p."}, "notes": ["Our DFT code projects the states on free atoms' orbitals, made orthogonal by Löwdin's method, and our own script averages over energy, so counts and shares are approximate.", "A shell's centre is the mean energy of the middle 80% of its filled states, over all its element's atoms, and its marks are the means around their 10% and 90% points. Its count includes its share of the bonds, so a formally empty shell has one too.", "Energies are from the Fermi level, and states are counted down to −12 eV, or −17 for Cr 3d, In 5s and In 5p. A shell may have gaps between its marks, so its centre is a mean and needn't be a level. Weight in a distant band can pull a mark far out, and the centre too.", "Densities of states are of both spins, and are converged to about 5%, except beside narrow peaks and in dips. Those at the Fermi level are averaged over about 0.1 eV, so beside a steep edge they take in its tail.", "The rest of the states lies in shells that aren't named, such as most elements' outer s, or in no orbital, as between the atoms. Most metals' empty p shells aren't projected on, so their neighbours' counts and shares take in part of that weight.", "These states are calculated without spin–orbit coupling, which would split In 5p.", "The remaining notes are on the crystal's structure and ground state.", "r²SCAN puts the magnetic metals Cr, Fe and Co too low in energy beside many of their compounds, so one that has been made can seem unstable, most of all where that element is among its competing phases.", "r²SCAN can give a metal moments that are too large, or that the real one lacks, and can choose the wrong order."], "structure": {"cell": {"a": 4.427, "c": 6.267}, "sites": [["Mg", "1a", 0, 0, 0], ["Cr", "1d", 0.5, 0.5, 0.5], ["Rh", "4i", 0, 0.5, 0.2555], ["In", "1b", 0, 0, 0.5], ["In", "1c", 0.5, 0.5, 0]], "relaxed_in": "r²SCAN", "starting_structure": "a calculated one from the Open Quantum Materials Database"}, "values": {"filled_shells": {"Cr 3d": {"electrons_per_atom": 4.7, "centre_eV": -2.03, "lower_mark_eV": -4.2, "upper_mark_eV": -0.6}, "Rh 4d": {"electrons_per_atom": 8.5, "centre_eV": -2.41, "lower_mark_eV": -4.1, "upper_mark_eV": -1.1}, "In 5s": {"electrons_per_atom": 1.2, "centre_eV": -6.48, "lower_mark_eV": -8.1, "upper_mark_eV": -2.0}, "In 5p": {"electrons_per_atom": 2.3, "centre_eV": -3.53, "lower_mark_eV": -5.5, "upper_mark_eV": -1.0}}, "states_at_the_fermi_level_per_eV_per_atom": 0.63, "mean_states_per_eV_per_atom_in_ranges_from_the_fermi_level": {"−1.5 to 0 eV": 0.94, "−0.3 to 0 eV": 0.36, "0 to 0.3 eV": 0.58, "0 to 1.5 eV": 0.48}, "shares_at_the_fermi_level_percent": {"Rh 4d": 63, "Cr 3d": 29, "In 5p": 4, "In 5s": 1, "the rest": 2}, "states_at_the_fermi_level_per_eV_per_atom_of_its_element": {"Cr 3d": 1.49, "Rh 4d": 0.8, "In 5s": 0.019, "In 5p": 0.1}}, "ground_state": {"method": "r²SCAN", "program": "our DFT code", "energy_above_hull_meV_per_atom": 18, "magnetic_order": "antiferromagnetic"}, "notes_on_the_results": {"notes": ["Within 1.5 eV of the Fermi level the density of states, per eV and atom and averaged over about 0.1 eV, is highest (1.71) at −1.35 eV. Within 1.5 eV of the Fermi level it is lowest (0.28) at +0.50 eV."]}, "run_times": {"this_property": ["Our DFT code, r²SCAN single point with density of states (16 atoms, 192 k-points, 1,320-point k-mesh for the density of states, spin-polarised): 76 s on 16 vCPUs (AMD EPYC)."]}}